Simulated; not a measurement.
{"formula": "LaTaO4", "space_group": "C2/c", "property": "large polarons", "method": {"name": "r²SCAN, by Fröhlich's model and Feynman's solution of it, from the band masses, the Born charges and the vibrations at Γ", "program": "dft", "known_error": "In our tests on six simple semiconductors and halides, the electrons' coupling lay within 20% of the value that follows from measurements in five (listed by Devreese, arXiv:cond-mat/0004497) and was half of it in CuCl (whose measured phonon we took from memory), and holes, edges of d or f bands and compounds of Pb, Bi or Po weren't tested."}, "notes": ["Spin–orbit coupling is left out. Where an edge is made of the levels of Ta, other than s levels, it can change that carrier's mass severalfold, and the other values change with the mass.", "Masses are in electron masses, at the polar phonons' energy from each band edge, and α is the Fröhlich coupling. The model leaves out short-range forces, which can trap a carrier whatever its α.", "Here k is in the reciprocal vectors of the cell that is given.", "The remaining notes are on the crystal's structure and ground state.", "In a wide-gap oxide of Ti, V, Nb, Ta, Mo or W, the gap in r²SCAN is typically 0 to 15% below the measured edge of absorption, by our tests."], "values": {"electron_frohlich_coupling": null, "electron_polaron_binding_meV": null, "electron_polaron_mass_m_e": null, "hole_frohlich_coupling": null, "hole_polaron_binding_meV": null, "hole_polaron_mass_m_e": null, "mean_longitudinal_polar_phonon_meV": 62}, "structure": {"cell": {"a": 7.251, "b": 11.479, "c": 5.153, "beta": 129.34}, "sites": [["La", "4e", 0, 0.1328, 0.25], ["Ta", "4e", 0, 0.5969, 0.25], ["O", "8f", 0.1483, 0.2967, 0.6623], ["O", "8f", 0.2299, 0.4683, 0.196]], "relaxed_in": "r²SCAN", "starting_structure": "a calculated one from the Alexandria database"}, "ground_state": {"method": "r²SCAN", "program": "dft", "energy_above_hull_meV_per_atom": 0, "magnetic_order": "none"}, "notes_on_the_results": {"notes": ["ε∞ is 4.31 and ε₀ is 22.2, and 1/ε∞ − 1/ε₀, as a mean over directions, is 0.183. The longitudinal polar modes that screen most lie between 26 and 100 meV. One mean stands for them only roughly.", "Electrons, at the zone-boundary point k = (0, 1, 0): the conductivity mass is 1.3, and α uses ⟨√m⟩² = 1.4. Summed over the polar modes, α is 3.30, and with a mean phonon of 62 meV the length √(ħ/2mω) is 6.6 Å. The polaron is bound by 215 meV, and its mass is 2.9. By direction and band, the masses run from about 0.86 to 2.8 or more, so one mass stands for them only roughly. None of these numbers for the electrons counts as a value, since in r²SCAN another valley at a point near k = (0.07, 0, 0.37), or a flat stretch of the band, lies within 0.05 eV of their edge, and the model leaves that out.", "Holes, at Γ: the conductivity mass is 2.3, and α uses ⟨√m⟩² = 2.7. Summed over the polar modes, α is 4.61, and with a mean phonon of 62 meV the length √(ħ/2mω) is 4.7 Å. The polaron is bound by 307 meV, and its mass is 14. With the band's anisotropy, the coupling is taken to add to the polaron's mass as α = 5.84 would in a round band. By direction and band, the masses run from about 1.0 to 7.0 or more, so one mass stands for them only roughly. The polaron's mass is unsure, since at so strong a coupling it rises steeply with any error in α, and the carrier may trap itself. None of these numbers for the holes counts as a value, since in r²SCAN another valley at a point near k = (0.22, 1, −0.29), or a flat stretch of the band, lies within 0.05 eV of their edge, and the model leaves that out."]}, "run_times": {"this_property": ["r²SCAN DFPT Γ-point phonons, permittivity and Born charges with their ground state (12 atoms, 60 k-points, further k-points of its own for the field's response): 18 s on 16 vCPUs (AMD EPYC).", "r²SCAN single point with band energies, 2 runs (12 atoms, 60 k-points, bands at 105 k-points): 8 to 11 s each on 16 vCPUs (AMD EPYC).", "r²SCAN single point with band energies, 5 runs (12 atoms, 60 k-points): from 5 s to 8 s (both of those: bands at 15 k-points) on 4 vCPUs (AMD EPYC), summing to 36 s.", "Together these used 12 vCPU-minutes."]}}